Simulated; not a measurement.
{"formula": "VO2F", "space_group": "Cc", "property": "spin–orbit splittings at the band edges", "method": {"name": "r²SCAN with spin–orbit coupling", "program": "dft", "known_error": "In our tests on 11 semiconductors with no atom heavier than tellurium, r²SCAN's split-off energies were typically 5% under the measured ones (in Carrier and Wei, arXiv:cond-mat/0403409), while its gaps are usually too narrow, and its spin splittings have had only one test against measurement (Sakano et al., arXiv:1205.3005)."}, "notes": ["The bands, and so the gap, were made self-consistent with spin–orbit coupling, with no atom moved.", "Coordinates of k are in the reciprocal axes of the conventional cell.", "The remaining notes are on the crystal's structure and ground state.", "In our tests on thirteen oxides of pentavalent V, the gap in r²SCAN was from 13% narrower than the measured one to 30% wider, and more often wider."], "caution": "The crystal's structure or ground state is in some doubt; see the notes after the results.", "values": {"r²SCAN_gap_without_the_coupling_eV": 2.17, "r²SCAN_gap_with_the_coupling_eV": 2.16, "valence_top_at": "zone-boundary point k = (1, 0, 0)", "conduction_bottom_at": "near k = (0.96, 0.14, 0.02)", "valence_spin_splitting_meV": 0, "valence_spin_splitting_coefficient_α_eV_Å": "under 0.05", "conduction_spin_splitting_meV": 22}, "structure": {"cell": {"a": 17.428, "b": 5.133, "c": 7.384, "beta": 115.52}, "sites": [["V", "4a", 0, 0.0055, 0], ["V", "4a", 0.1668, 0.4562, 0.1582], ["V", "4a", 0.3336, 0.0397, 0.8312], ["O", "4a", 0.0091, 0.0838, 0.2179], ["O", "4a", 0.0957, 0.2394, 0.0161], ["O", "4a", 0.1716, 0.4098, 0.3778], ["O", "4a", 0.2543, 0.244, 0.7541], ["O", "4a", 0.3416, 0.0632, 0.5482], ["O", "4a", 0.422, 0.2781, 0.9224], ["F", "4a", 0.089, 0.2559, 0.5936], ["F", "4a", 0.2644, 0.2666, 0.185], ["F", "4a", 0.4322, 0.2272, 0.3511]], "relaxed_in": "r²SCAN", "starting_structure": "a calculated one from the Materials Project"}, "ground_state": {"method": "r²SCAN", "program": "dft", "energy_above_hull_meV_per_atom": 32, "magnetic_order": "none"}, "notes_on_the_results": {"notes": ["Without the coupling, neither edge is a threefold level that lies clear of the other bands, so no split-off energy is given.", "Spins at the valence edge: the band's two branches lie within 1 meV of each other. Near the zone-boundary point k = (1, 0, 0) they have no splitting that is linear in k, or one with a coefficient under 0.05 eV Å.", "Spins at the conduction edge: the band's two branches lie 22 meV apart. The edge lies 0.171 Å⁻¹ from the zone-boundary point k = (1, 0, 0), where time reversal makes them meet, and 30 meV lower than the band there. That is more than the splitting, so the edge has been moved by something else, and no linear coefficient describes it. Close to that point the band's branches part by 2αk, with α of 0.09 eV Å along [0 1 0] and next to nothing across it, which doesn't count as the edge's.", "The remaining notes are on the crystal's structure and ground state.", "Another structure of this formula, one from the Materials Project in space group Cc too but with its atoms arranged differently, lies 29 meV per atom below the crystal."]}, "run_times": {"this_property": ["r²SCAN+SOC single point with band energies (24 atoms, 36 k-points, with a search for the band edges over many further k-points): 1.9 min on 16 vCPUs (Intel Xeon)."]}}